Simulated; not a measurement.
{"formula": "CaNi2O3(O2)", "space_group": "Pmmn", "property": "magnetic ground state among collinear orders", "method": {"name": "r²SCAN+U (U = 2.4 eV on Ni)", "program": "dft", "known_error": "On oxides and halides with a U in our tests, it told rightly whether a magnet has a net moment or is an antiferromagnet in 158 of 184, missed measured ordered moments by 0.3 μB on average, and gave an order to 10 of 11 that really have none."}, "notes": ["The moments are spins alone, and a site's is that within a sphere whose radius is about 0.4 of its atom's shortest bond.", "A label such as O2 counts that element's sites, in the structure's order.", "In our tests on oxides, the gap in r²SCAN with a U missed measured ones by 0.5 eV on average, and was about as often too wide as too narrow."], "caution": "Some of these results are doubtful; see the notes after them.", "structure": {"origin_choice": 2, "cell": {"a": 3.633, "b": 10.41, "c": 5.435}, "sites": [["Ca", "2a", 0.25, 0.25, 0.058], ["Ni", "4e", 0.25, 0.6002, 0.5136], ["O", "2b", 0.25, 0.75, 0.6814], ["O", "4e", 0.25, 0.068, 0.3955], ["O", "4e", 0.25, 0.6792, 0.1884]], "relaxed_in": "r²SCAN+U (U = 2.4 eV on Ni)", "starting_structure": "a calculated one from the Alexandria database"}, "values": {"magnetic_order": "antiferromagnetic", "kind_of_order_is_decided_in_this_method": true, "net_moment_μB_per_formula_unit": 0.0, "site_moments_μB": {"Ni": [0.97, -0.97], "O2": [0.04, -0.04], "O3": [0.07, -0.07]}, "list_of_orders": [{"order": "the ground state's order (spins opposed in half of the Ni–Ni pairs at 2.78 Å, all at 3.13 Å, all at 3.65 Å, all at 5.42 Å and none at 7.31 Å)", "energy_meV_per_magnetic_atom": -4.9}, {"order": "spins opposed in half of the Ni–Ni pairs at 2.78 Å, all at 3.13 Å, all at 3.65 Å, all at 5.42 Å and 1/3 at 7.31 Å", "energy_meV_per_magnetic_atom": -4.9}, {"order": "spins opposed in half of the Ni–Ni pairs at 2.78 Å, all at 3.13 Å, all at 3.65 Å, none at 5.42 Å and none at 7.31 Å", "energy_meV_per_magnetic_atom": -2.9}, {"order": "spins opposed in half of the Ni–Ni pairs at 2.78 Å, all at 3.13 Å, all at 3.65 Å, none at 5.42 Å and 1/3 at 7.31 Å", "energy_meV_per_magnetic_atom": -2.4}, {"order": "parallel spins", "energy_meV_per_magnetic_atom": 0}]}, "ground_state": {"method": "r²SCAN+U", "program": "dft", "energy_above_hull_meV_per_atom": 124}, "notes_on_the_results": {"notes": ["By their coarse meshes of k-points, the list's energies can be several meV off.", "Spins are opposed in half of the Ni–Ni pairs at 2.77 Å and in all at 3.12 Å. The pairs that O bridges at over 140° are Ni–O–Ni at 3.63 Å (144°), all opposed.", "This is the lowest state found from 18 collinear starts. The list's distances and energies, per Ni, are from rougher runs with fewer k-points, on the structure relaxed from parallel spins. With the two compared states relaxed and with the full k-points, this state lies 9.3 meV per Ni below parallel spins. The list leaves out further states, from −0.5 up. In the list, the state at 0 is a metal.", "The electrons with a U may settle in several states, and this is the lowest that a search found in this cell."]}}